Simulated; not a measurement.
{"formula": "Sn3Se2S2", "space_group": "C2/m", "property": "electric field gradients and quadrupole couplings", "method": {"name": "r²SCAN+rVV10", "program": "dft", "known_error": "In our tests on 74 crystals, 83 quadrupole couplings of various elements lay typically 10% from the measured ones, and within 25% four times in five, though small ones can be far off."}, "notes": ["The gradients are for atoms at rest. Vzz is the tensor's principal value of largest size. A coupling is the size of eQVzz/h, for the isotope's tabulated quadrupole moment Q (Stone, IAEA, INDC(NDS)-0833, 2021). A site's number counts its element's sites in the structure's order.", "Spin–orbit coupling is left out, which can move the gradients at and beside Sn. In our tests it moved some heavy elements' by next to nothing, and Bi's in Bi₂Se₃ by over half."], "caution": "The crystal's structure or ground state is in some doubt; see the notes after the results.", "structure": {"cell": {"a": 12.36, "b": 3.861, "c": 9.126, "beta": 116.39}, "sites": [["Sn", "2a", 0, 0, 0], ["Sn", "4i", 0.206, 0, 0.7266], ["Se", "4i", 0.1508, 0, 0.3156], ["S", "4i", 0.3713, 0, 0.0372]], "relaxed_in": "r²SCAN+rVV10", "starting_structure": "a calculated one from the Alexandria database"}, "values": {"sites": {"Sn1": {"Vzz_1e21_V_per_m2": -6.88, "asymmetry": 0.48}, "Sn2": {"Vzz_1e21_V_per_m2": -15.8, "asymmetry": 0.38}, "Se": {"Vzz_1e21_V_per_m2": 12.5, "asymmetry": 0.14}, "S": {"Vzz_1e21_V_per_m2": -4.73, "asymmetry": 0.78, "Vzz_axis": "at 64° to its shortest bond (to Sn)", "isotope": "33S", "quadrupole_coupling_size_MHz": 7.93, "highest_NQR_line_MHz": 4.35}}}, "ground_state": {"method": "r²SCAN+rVV10", "program": "dft", "energy_above_hull_meV_per_atom": 44, "magnetic_order": "none"}, "notes_on_the_results": {"notes": ["By Löwdin's projections, S's p orbital along the axis of Vzz holds 1.62 electrons, and the two across it 1.49 each on average. These counts move charge from anions to cations, so they compare only between sites with like neighbours, and to about 0.03 electron. In our tests an imbalance of under 0.2 electron followed the gradient poorly.", "The remaining notes are on the crystal's structure and ground state.", "The crystal's relaxation began in space group P-1 with 7 atoms in the primitive cell, and ended within 0.03 Å of the higher symmetry of space group C2/m.", "At its size, the gap in r²SCAN+rVV10 is typically 20 to 40% too narrow, by our tests, and can be under half the real one."]}, "run_times": {"this_property": ["r²SCAN+rVV10 single point with electric field gradients (7 atoms, 240 k-points): 10 s on 16 vCPUs (AMD EPYC).", "r²SCAN+rVV10 single point (7 atoms, 240 k-points): 12 s on 16 vCPUs (AMD EPYC).", "Together these used 5.9 vCPU-minutes."]}}